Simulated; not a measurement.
{"formula": "Ca3B2N4", "space_group": "Pnnm", "property": "point defect", "of": {"defect": "interstitial H"}, "method": {"name": "r²SCAN supercell at one k-point, searched from several starting structures in PBEsol, corrected for its size, and set against HSE06's band edges", "program": "VASP 6.6.1, with our DFT code for the band edges and the permittivity, and pydefect 0.10.1 for the correction", "known_error": "Hydrogen's levels were 0.07 eV from measured ones on average in eight semiconductors, though in wide gaps it came out deep where a shallow state is also seen; formation energies were 0.5 eV off for Schottky and Frenkel pairs, nearly all in halides, and a like calculation of neutral oxygen vacancies was 0.8 eV off."}, "notes": ["Charges from +1 to −1 were calculated, in a supercell of 108 atoms whose images lie 12.6 Å apart. There, at one mean-value k-point, away from Γ, VASP relaxed eleven defect structures with PBEsol, and then, with r²SCAN, the best at each charge that the defect held. A relaxation stops, often at its first step in the second functional, once it is predicted to gain under 4 meV more in the first or 8 meV in the second, and that gain is counted. One that runs out of steps may have up to 50 meV left. The size correction (after Kumagai and Oba) uses a static permittivity of 13.5 to 14.4 by axis.", "Only its likeliest places were calculated, so a lower one may have been missed. Only the nearest neighbours are listed, so longer bonds may be left out. HSE06 often makes so wide a gap too narrow, by a few tenths of an eV or, in the widest, by over 2 eV, so levels may lie further from one edge or both than is given, and one just inside the true gap may be missed. The edges' error also passes into the formation energies of charged states, and of those with a shallow or localised carrier.", "The remaining notes are on the crystal's structure and ground state.", "The gap in r²SCAN is typically 20 to 30% too narrow, by our tests."], "caution": "Some of these results are doubtful; see the notes after them.", "structure": {"cell": {"a": 7.354, "b": 10.429, "c": 10.191}, "sites": [["Ca", "2a", 0, 0, 0], ["Ca", "2b", 0, 0, 0.5], ["Ca", "2c", 0, 0.5, 0], ["Ca", "4g", 0.2471, 0.2416, 0], ["Ca", "8h", 0.0096, 0.7394, 0.2536], ["B", "4g", 0.259, 0.7399, 0], ["B", "8h", 0.238, 0.0043, 0.2553], ["N", "4g", 0.0773, 0.7457, 0], ["N", "4g", 0.4392, 0.728, 0], ["N", "8h", 0.2067, 0.1031, 0.1762], ["N", "8h", 0.2337, 0.4082, 0.1602]], "relaxed_in": "r²SCAN", "starting_structure": "a calculated one from the Alexandria database"}, "values": {"host_band_gap_eV": 3.57, "stable_charges": [1, -1], "transition_levels": [{"charges": "+1/-1", "above_valence_band_eV": 2.44, "below_conduction_band_eV": 1.13}], "formation_energy_with_fermi_level_at_valence_band_top_eV": {"+1": -0.97, "-1": 3.91}, "formation_energy_with_fermi_level_in_mid_gap_eV": 0.81, "growth_for_these_energies": {"favours_the_defect": "most", "chemical_potentials_from_elements_at_0_K_eV": {"H": -0.71}, "in_equilibrium_with": ["H₂ gas at 1000 K and 1 bar"]}}, "ground_state": {"method": "r²SCAN", "program": "our DFT code", "energy_above_hull_meV_per_atom": 0, "magnetic_order": "none"}, "notes_on_the_results": {"notes": ["Aligned by the mean electrostatic potential, HSE06's valence-band top lies 0.49 eV below r²SCAN's, and its conduction-band bottom 0.17 eV above r²SCAN's, whose gap is 2.90 eV with the supercell's settings. Unless it is said below, a deep level stays put while those edges move, so its depth changes by that edge's shift.", "The level (+1/−1) takes more than one electron at once (negative U), and there the charge 0 lies 0.14 eV higher with its electron self-trapped (and its self-interaction taken out).", "At a charge of +1, it has 1 N at 1.03 Å. At a charge of −1, it has 1 B at 1.34 Å.", "The following capture's numbers are only for information, and aren't settled, since one of its two states is never stable. At a charge of 0 the defect can capture a hole from the valence-band top, which frees 2.58 eV. The atoms then move, by 2.9 amu^½ Å in mass-weighted distance, and give 1.75 eV to phonons, so the emission peaks at 0.83 eV. Of that relaxation, 0.29 eV is the correction for the cell's size, mostly for the ions' polarisation beyond it. The motion and its forces are only those within the cell. By the forces that set off that motion, the phonons' mean energy is 78 meV, and so the Huang–Rhys factor is 22. That makes the band 0.87 eV wide at half its height in the cold, and 0.92 eV at 300 K. The two states' parabolas cross 0.10 eV up, which is the classical barrier to capture without light. Any error in HSE06's gap passes into these energies. This capture is at the level (+1/0), 2.58 eV above the valence-band top and 0.99 eV below the conduction-band bottom. That isn't among the levels above, since the state at a charge of 0 misses being stable by 0.14 eV where it comes nearest. In that state the electron traps itself. 28% of its orbital is on one B, with 34% in all on two N and 16% in all on two Ca nearby. The B's 2 bonds to N, of 1.30 to 1.37 Å, lengthen by 0.06 Å. The angle between those two bonds closes from 175° to 144°.", "With the Fermi level at the valence-band top, the formation energy is 1.61 eV at a charge of 0. By these runs that charge is never stable.", "H₂ is taken as no richer than at 1000 K and 1 bar, and all else is at 0 K. With the Fermi level less than 0.97 eV above the valence-band top its energy is below zero, so it would form until it had pushed the Fermi level back.", "Another form of this crystal is 3 meV per atom lower, so this one may be unstable to a distortion that this supercell can't hold."]}, "run_times": {"this_property": ["Our DFT code, r²SCAN single point (54 atoms, 3×3×3 k-mesh): 15 s on 16 vCPUs (AMD EPYC).", "Our DFT code, HSE06 single point (54 atoms, 3×3×3 k-mesh): 4.8 min on 32 vCPUs (AMD EPYC).", "Our DFT code, r²SCAN single point with band energies (54 atoms, 36 k-points, bands at 4 k-points): 28 s on 16 vCPUs (AMD EPYC).", "Our DFT code, r²SCAN DFPT Γ-point phonons, permittivity and Born charges with their ground state (54 atoms, 24 k-points, further k-points of its own for the field's response): 4.8 min on 16 vCPUs (AMD EPYC).", "pydefect, finite-size charge corrections, 14 runs: 1 to 4 s each on 4 vCPUs (AMD EPYC), summing to 33 s.", "Its runs, timed or not, include those on the perfect crystal, and any on an element, but not those behind its hull of competing phases."]}}